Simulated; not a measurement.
{"formula": "ZnSiP2", "space_group": "I-42d", "property": "the elastic constants, and the bulk, shear and Young's moduli", "method": {"name": "small strains, starting from the crystal as relaxed in revPBE+D3", "program": "our DFT code", "run_in": "revPBE+D3", "as_run": ["Our DFT code strained the relaxed crystal, in revPBE+D3."], "in_general": "The cell is strained slightly along each independent direction, its atoms are relaxed, and the elastic constants are read from the stresses, in the ground state's own method and magnetic order. The moduli are Hill's means for a dense polycrystal at 0 K. They say how a perfect crystal gives at first, and nothing of when it yields or breaks. Our DFT code, VASP or ABINIT gives the forces and stresses, and our own scripts fit the constants to them. Outside our DFT code they also relax the atoms, and they correct VASP's stress for its cutoff."}, "notes": ["Our DFT code strained the relaxed crystal, in revPBE+D3."], "values": {"bulk_modulus_in_GPa": 97, "shear_modulus_in_GPa": 55, "Young's_modulus_in_GPa": 140}, "structure": {"cell": {"a": 5.321, "c": 10.339}, "sites": [["Zn", "4a", 0, 0, 0], ["Si", "4b", 0, 0, 0.5], ["P", "8d", 0.266, 0.25, 0.125]], "relaxed_in": "revPBE+D3", "starting_structure": "a calculated one from the Open Quantum Materials Database"}, "notes_on_the_results": {"notes": ["Elastic constants in GPa (atoms relaxed under strains of about 1%, x along a and y in the plane of a and b): C₁₁ = 147, C₁₂ = 68.9, C₁₃ = 74.0, C₃₃ = 144, C₄₄ = 73.7, C₆₆ = 71.6.", "A polycrystal, by Hill's mean: bulk modulus 96.9 GPa, shear modulus 55.5 GPa, Young's modulus 140 GPa, Poisson's ratio 0.26."]}, "run_times": {"this_calculation": ["Our DFT code, revPBE+D3 relaxation in a fixed cell for the elastic constants, 4 runs (8 atoms, 147 k-points, 5 steps): 15 to 48 s each on 4 vCPUs, summing to 94 s."]}}